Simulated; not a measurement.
{"formula": "K3MoO(SH)S3", "space_group": "Pmn2_1", "property": "effective masses", "method": {"name": "r²SCAN+rVV10 without spin–orbit coupling or phonons, as the bare bands' conductivity masses, averaged over each edge's carriers at 300 K", "program": "The DFT code and BoltzTraP2 26.3.1", "known_error": "We have no test on bands as narrow as its holes', whose masses depend strongly on the functional, and whose real carriers often hop as small polarons, while in our tests the electrons' masses of 12 semiconductors were 8% off HSE06's."}, "notes": ["A carrier's mass is the harmonic mean over directions.", "The distance to the next band is the least at one k-point, among the states within 0.1 eV of the edge.", "Coordinates of k are in the reciprocal axes of the conventional cell.", "The remaining notes are on the crystal's structure and ground state.", "The gap in r²SCAN+rVV10 is typically 20 to 30% too narrow, by our tests."], "values": {"electron_mass_mₑ": 2.8, "electron_masses_by_direction_mₑ": {"along b": 1.7, "along c": 3.3, "along a": 5.3}, "electron_density_of_states_mass_mₑ": 2.9, "effective_density_of_conduction_states_at_300_K_per_cm3": 1.3e+20, "conduction_bottom_at": "zone-boundary point k = (0, 0.5, 0)", "distance_to_the_next_conduction_band_eV": 0.0, "hole_mass_mₑ": 5.8, "hole_masses_by_direction_mₑ": {"along a": 3.6, "along c": 5.8, "along b": 15}, "hole_density_of_states_mass_mₑ": 6.3, "effective_density_of_valence_states_at_300_K_per_cm3": 4e+20, "valence_top_at": "zone-boundary point k = (0, 0.5, 0)", "distance_to_the_next_valence_band_eV": 0.0}, "structure": {"cell": {"a": 9.506, "b": 6.329, "c": 8.021}, "sites": [["K", "2a", 0, 0.0014, 0], ["K", "4b", 0.229, 0.6087, 0.2578], ["Mo", "2a", 0, 0.9964, 0.5101], ["O", "2a", 0, 0.8694, 0.3184], ["H", "2a", 0, 0.593, 0.8258], ["S", "2a", 0, 0.3423, 0.4796], ["S", "2a", 0, 0.4985, 0.9764], ["S", "4b", 0.1883, 0.8993, 0.6515]], "relaxed_in": "r²SCAN+rVV10", "starting_structure": "a calculated one from the Materials Project"}, "ground_state": {"method": "r²SCAN+rVV10", "program": "dft", "energy_above_hull_meV_per_atom": 0, "magnetic_order": "none"}, "run_times": {"this_property": ["r²SCAN+rVV10 single point with band energies, 5 runs (20 atoms, 24 k-points): from 15 s (bands at 30 k-points) to 47 s (bands at 320 k-points) on 16 vCPUs (AMD EPYC), summing to 3.0 min.", "BoltzTraP2, band interpolation and Boltzmann transport (20 atoms, 10 bands, 318 irreducible k-points): 7 s on 4 vCPUs (AMD EPYC).", "Together these used 48 vCPU-minutes."]}}